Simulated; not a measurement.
{"formula": "Co4GaAl3", "space_group": "Pmmm", "property": "electron–phonon coupling and superconductivity", "method": {"name": "An attempt at harmonic phonons and their coupling to the electrons by linear response in r²SCAN, without spin–orbit coupling, and then at the isotropic Eliashberg equations, with an assumed μ* of 0.13, the conventional value (arXiv:cond-mat/9604124), which we take at the phonons' root mean square energy", "program": "dft", "known_error": "In our tests on 39 superconductors it gave 0.3 to 5.5 times the measured transition temperature, and typically 1.3 times, on 20 its λ was typically 1.5 times the value inferred from experiment, and a few metals that hardly superconduct, or don't, got transitions of up to 12 K."}, "notes": ["The remaining notes are on the crystal's structure and ground state.", "r²SCAN can give a metal moments that are too large, or that the real one lacks, and can choose the wrong order."], "caution": "Some of these results are doubtful; see the notes after them.", "values": {"electron_phonon_coupling_lambda": null, "superconducting_temperature_K": null}, "structure": {"cell": {"a": 2.899, "b": 3.974, "c": 7.951}, "sites": [["Co", "1a", 0, 0, 0], ["Co", "1c", 0, 0, 0.5], ["Co", "2r", 0, 0.5, 0.25], ["Ga", "1f", 0.5, 0.5, 0], ["Al", "1h", 0.5, 0.5, 0.5], ["Al", "2s", 0.5, 0, 0.2519]], "relaxed_in": "r²SCAN", "starting_structure": "a calculated one from the Alexandria database"}, "ground_state": {"method": "r²SCAN", "program": "dft", "energy_above_hull_meV_per_atom": 0, "magnetic_order": "ferrimagnetic", "kind_of_order_is_decided_in_this_method": false}, "notes_on_the_results": {"notes": ["No value is given. The ground state has moments, which a run in PBEsol didn't keep, and this calculation is of the crystal without them.", "The run's numbers follow all the same. They may be far off.", "The DFT code relaxed the crystal again in r²SCAN, where its volume is 1.2% smaller and its cell's proportions change by 3%. Linear response gave its harmonic phonons and their coupling to the electrons, on a mesh that stands for a supercell 12 Å wide. The electrons' smearing of 0.4 eV, with which the phonons were calculated, can hide a weak charge-density wave. For the sums over the Fermi surface, the phonons and their coupling were interpolated onto a much denser mesh.", "Coupling: λ = 0.06, with 0.33 states per eV per atom at r²SCAN's Fermi level. The phonons that couple have a logarithmic mean of 24.4 meV and a root mean square of 29.6 meV, so λ⟨ω²⟩ = 57 meV². That product goes inversely as the mass of the atoms that move, so it weighs light atoms most, and compares the strength of scattering only between crystals of like masses. The highest phonon is 51.3 meV.", "Phonons under 27.8 meV give half of λ. By wavevector, the 27% of the zone that couples most strongly gives half. The three lowest of the 24 branches give 23%. By the atoms that move, Co gives 0.04, Ga gives 0.01 and Al gives 0.01.", "Transition: the isotropic Eliashberg equations give none down to 0.1 K with an assumed repulsion of μ* = 0.13, or even 0.10.", "The coupling makes the electrons 1 + λ = 1.06 times as heavy, and with that their heat capacity over the temperature is γ = 6.53 mJ/(mol K²) per formula unit. The bands alone give a plasma energy of E = 3.8 eV and a Fermi speed of v = 0.43 × 10⁶ m/s, in the mean over directions. With no isotropic transition, no gap, penetration depth or coherence length is given.", "With an eighth of the points on the mesh for the Fermi surface, λ comes out 2% higher. The full mesh's density of states is within 3% of the converged one. The phonons' own mesh wasn't refined. At q = (0, 0, 0.5), q = (0, 0.5, 0), q = (0, 0.5, 0.5), q = (0.5, 0, 0), q = (0.5, 0.5, 0) and q = (0.5, 0.5, 0.5) in the reciprocal axes of the cell that is given, where a distortion would double the primitive cell, the phonons are merely interpolated, so an instability there could be missed."]}, "run_times": {"this_property": ["r²SCAN single point, 2 runs (8 atoms): 7 s (96 k-points) and 15 s (936 k-points) on 4 vCPUs (Intel Xeon).", "r²SCAN relaxation (8 atoms, 420 k-points, 7 steps): 9 s on 16 vCPUs (Intel Xeon).", "r²SCAN DFPT electron–phonon coupling with its ground state, Boltzmann resistivity and Eliashberg equations (8 atoms, 486 k-points, 18-point q-mesh, 9,216-point fine k- and q-mesh): 35 min on 60 vCPUs (Intel Xeon).", "Together these used 35 vCPU-hours."]}}